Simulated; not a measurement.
{"material": "amorphous H₄₀Si₃₀N₂₀O₁₀ at 2.102 g/cm³", "nominal_atomic_percent": {"H": 40.0, "N": 20.0, "O": 10.0, "Si": 30.0}, "how_its_cells_were_made": "Learned potentials (NEPs) cooled 6 melts of about 140 atoms (starting temperature 3500 to 4000 K) at 7.7 to 33 K/ps, at the stated density. Of several coolings of each, the amorphous one of lowest energy was annealed by the learned potential PET-MAD. The amorphous ones were 6 from the NEP fitted to PBEsol. VASP, in r²SCAN+rVV10 without spin, then relaxed each glass's atoms at 0 K. Springs hindered gas molecules from forming while it was hot, and O from bonding to C or H. The density is an input. So fast a quench leaves far more dangling bonds than a real film has, and the composition may really crystallise or unmix.", "cell": "Number 5 of 6. One cell's values scatter about the glass's.", "atoms_in_the_cell": {"H": 56, "N": 28, "O": 14, "Si": 42}, "structure": {"method": "A learned potential's quench, last relaxed in r²SCAN+rVV10 by our DFT code.", "cubic_cell_side_angstrom": 11.353, "positions_angstrom": {"H": [[2.18, 0.84, 7.89], [9.94, 2.43, 0.56], [10.96, 4.48, 3.4], [1.51, 9.74, 10.12], [4.47, 0.27, 9.56], [2.76, 1.19, 4.9], [2.96, 8.79, 3.33], [9.61, 4.15, 5.15], [7.65, 9.01, 1.37], [0.97, 2.75, 10.11], [1.24, 8.03, 9.91], [11.28, 1.97, 3.02], [0.42, 6.22, 1.92], [1.75, 10.43, 1.18], [9.42, 6.92, 5.97], [0.83, 0.82, 5.49], [8.41, 0.48, 9.23], [8.73, 10.59, 0.06], [1.67, 10.48, 4.46], [1.25, 6.41, 0.24], [10.29, 6.27, 10.29], [8.2, 8.17, 4.21], [1.86, 3.56, 4.48], [3.6, 10.26, 7.77], [5.2, 1.45, 7.62], [4.27, 9.2, 9.65], [9.55, 0.37, 2.62], [10.84, 10.66, 5.1], [4.24, 10.6, 4.9], [2.63, 2.92, 2.58], [7.53, 9.61, 8.68], [10.36, 3.9, 9.95], [7.47, 5.26, 6.79], [10.95, 9.69, 0.44], [1.29, 5.69, 9.31], [10.69, 0.54, 10.83], [1.61, 4.07, 8.15], [5.14, 1.47, 5.11], [7.26, 0.66, 4.37], [8.43, 10.4, 4.78], [6.98, 1.54, 9.75], [4.9, 6.23, 3.93], [0.73, 3.88, 1.39], [2.95, 7.92, 1.32], [9.36, 8.99, 2.39], [5.83, 8.59, 4.29], [6.18, 3.41, 7.57], [10.19, 7.51, 0.96], [6.43, 10.09, 10.41], [5.4, 4.79, 5.77], [6.83, 6.36, 4.86], [4.24, 3.69, 4.23], [1.64, 6.24, 3.41], [5.81, 10.08, 2.64], [5.43, 9.39, 7.91], [10.1, 6.93, 3.49]], "N": [[3.45, 2.64, 9.22], [4.27, 10.59, 0.48], [7.94, 4.85, 9.38], [9.65, 9.47, 6.9], [6.18, 2.15, 10.0], [4.12, 0.75, 2.74], [3.94, 5.28, 8.1], [9.68, 4.96, 1.11], [8.8, 7.34, 8.51], [5.43, 8.1, 0.39], [9.64, 1.53, 4.99], [8.73, 2.89, 2.78], [10.08, 9.86, 9.29], [10.51, 0.7, 7.54], [2.88, 5.63, 5.58], [10.1, 5.04, 7.58], [2.6, 1.43, 0.4], [4.81, 2.87, 1.08], [6.06, 6.99, 8.88], [7.34, 3.12, 5.21], [3.51, 6.71, 10.43], [1.38, 8.01, 5.31], [4.44, 5.69, 1.51], [5.39, 4.76, 10.44], [7.93, 6.94, 11.15], [1.06, 9.88, 7.5], [2.04, 10.61, 9.99], [7.49, 3.29, 0.34]], "O": [[7.79, 0.9, 6.86], [7.12, 8.28, 6.48], [0.13, 2.99, 6.43], [4.8, 7.35, 6.52], [0.25, 5.53, 5.47], [6.37, 4.32, 2.98], [2.54, 7.53, 7.63], [3.34, 3.14, 6.55], [8.9, 2.72, 8.3], [0.45, 8.81, 2.92], [2.78, 4.09, 11.34], [11.35, 7.4, 7.59], [6.44, 0.7, 1.21], [6.76, 6.86, 2.33]], "Si": [[6.25, 2.15, 0.57], [1.78, 6.7, 10.25], [8.85, 9.05, 8.36], [4.03, 7.15, 0.67], [4.34, 4.39, 0.43], [6.94, 7.82, 4.88], [10.12, 10.52, 10.88], [5.19, 11.12, 1.83], [2.31, 10.78, 8.28], [5.12, 9.5, 10.8], [6.98, 7.75, 0.99], [4.78, 1.6, 9.01], [1.5, 6.34, 4.86], [1.22, 8.25, 7.0], [10.26, 8.41, 3.41], [11.19, 4.89, 2.01], [9.67, 9.74, 5.2], [6.84, 3.9, 10.23], [9.9, 6.72, 7.35], [8.91, 1.14, 8.02], [6.6, 4.14, 6.35], [7.9, 4.19, 3.82], [10.8, 10.38, 7.81], [8.98, 3.39, 1.18], [3.47, 2.03, 1.79], [5.88, 8.06, 7.51], [9.85, 1.67, 3.28], [7.93, 1.55, 5.34], [2.35, 2.68, 10.59], [10.68, 4.37, 6.11], [3.11, 3.96, 5.15], [7.64, 6.57, 9.48], [3.04, 3.8, 8.01], [5.63, 5.73, 2.77], [3.53, 6.43, 6.91], [1.66, 9.09, 3.98], [4.08, 0.67, 4.48], [4.73, 5.99, 9.44], [10.99, 1.47, 6.05], [9.43, 4.15, 8.85], [2.62, 11.08, 0.19], [9.55, 6.42, 0.22]]}}, "density": {"method": "It's an input.", "g_per_cm3": 2.1}, "pressure": {"method": "The static pressure at that density, in r²SCAN+rVV10 by our DFT code.", "known_error": "It was within 1.5 GPa of VASP's in 19 films. It depends on the quench, and isn't a prediction of a deposited film's stress.", "gpa": 3.9}, "thermal_conductivity": {"method": "Calculated by the harmonic theory of Allen and Feldman, in r²SCAN+rVV10 without spin, by our plane-wave PAW DFT code. That relaxed the cell's atoms again at its volume, to 0.003 eV/Å, and found its force constants by perturbation theory, at 500 eV and the k-point (¼, ¼, ¼). They were interpolated to 4×4×4 wavevectors, with the long-ranged forces of the Born charges. A mode's diffusivity sums its couplings to the others by the heat flux, and we gave that sum's delta function a Gaussian's standard deviation of 1.8 meV, which is four spacings of the lower half of the modes. The modes have Bose–Einstein statistics, and the structure is frozen at every temperature. Anharmonicity, the long free paths of sound waves, any electrons' heat and a film's interfaces are left out.", "known_error": "It failed its check, and can read far too low. For 17 films of silicon nitride, silicon and carbon at room temperature, it gave a median 0.7 of the measured value, and 0.4 to 1.0 for eight in ten. It told them apart no better than one constant does. Hydrogenated silicon came out at a third of the measured value, and a bulk diamond-like carbon at under a tenth. Three carbon films read 0.8 to 1.5 at room temperature, and 0.4 to 0.9 at 100 K.", "at_300_k_w_per_m_k": 0.527, "along_x_y_and_z_at_300_k_w_per_m_k": [0.484, 0.613, 0.485], "by_temperature_w_per_m_k": {"100 K": 0.261, "150 K": 0.355, "200 K": 0.424, "250 K": 0.48, "300 K": 0.527, "400 K": 0.599, "500 K": 0.647, "600 K": 0.68}}, "dielectric_response": {"method": "Perturbation theory in r²SCAN+rVV10 by our DFT code, on a shifted 2×2×2 mesh, with the ions' part from the harmonic modes at Γ. One soft mode can dominate that part in a cell.", "known_error": "These weren't checked against measurements, and defect levels in a quenched cell's gap can inflate them. In 16 cells the electronic constant was a median 7% above that of a method in VASP, and the static one 11%.", "electronic_dielectric_constant": 3.28, "static_dielectric_constant": 5.27, "mean_born_charges_e": {"H": -0.38, "N": -2.23, "O": -1.88, "Si": 2.62}}, "run_times": ["r²SCAN+rVV10 relaxation, perturbation theory with a field and Allen–Feldman sums in our DFT code (140 atoms): 1,877 s on 16 vCPUs (Intel Xeon)."]}